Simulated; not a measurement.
{"formula": "Hf3GeAs2", "space_group": "Immm", "property": "orbital make-up of the electronic states", "method": {"name": "r²SCAN, with Löwdin's projections of the states", "program": "our DFT code", "known_error": "In our tests on 61 crystals, our DFT code and VASP agreed within 0.05 eV on a centre and 1 point on a share nine times in ten, but another choice of orbitals often changes a share by 10 to 60% of itself, and typically moves a centre by 0.1 eV, or by 0.3 for an early metal's d and 0.7 for a metal's p."}, "notes": ["Our DFT code projects the states on free atoms' orbitals, made orthogonal by Löwdin's method, and our own script averages over energy, so counts and shares are approximate.", "A shell's centre is the mean energy of the middle 80% of its filled states, over all its element's atoms, and its marks are the means around their 10% and 90% points. Its count includes its share of the bonds, so a formally empty shell has one too.", "Energies are from the Fermi level, and states are counted down to −17 eV. A shell may have gaps between its marks, so its centre is a mean and needn't be a level. Weight in a distant band can pull a mark far out, and the centre too.", "Densities of states are of both spins, and are converged to about 5%, except beside narrow peaks and in dips. Those at the Fermi level are averaged over about 0.1 eV, so beside a steep edge they take in its tail.", "The rest of the states lies in shells that aren't named, such as most elements' outer s, or in no orbital, as between the atoms. Most metals' empty p shells aren't projected on, so their neighbours' counts and shares take in part of that weight.", "These states are calculated without spin–orbit coupling, which would split Hf 5d."], "structure": {"cell": {"a": 3.822, "b": 5.4, "c": 11.48}, "sites": [["Hf", "2a", 0, 0, 0], ["Hf", "4i", 0, 0, 0.3368], ["Ge", "2d", 0.5, 0, 0.5], ["As", "4j", 0.5, 0, 0.1675]], "relaxed_in": "r²SCAN", "starting_structure": "a calculated one from the Alexandria database"}, "values": {"filled_shells": {"Hf 5d": {"electrons_per_atom": 3.0, "centre_eV": -3.61, "lower_mark_eV": null, "upper_mark_eV": -0.7}, "Ge 4s": {"electrons_per_atom": 1.3, "centre_eV": -9.62, "lower_mark_eV": -10.1, "upper_mark_eV": -7.1}, "Ge 4p": {"electrons_per_atom": 3.2, "centre_eV": -3.28, "lower_mark_eV": -5.7, "upper_mark_eV": -1.6}, "As 4s": {"electrons_per_atom": 1.5, "centre_eV": -12.34, "lower_mark_eV": -13.3, "upper_mark_eV": -10.3}, "As 4p": {"electrons_per_atom": 3.8, "centre_eV": -4.34, "lower_mark_eV": -6.1, "upper_mark_eV": -2.4}}, "states_at_the_fermi_level_per_eV_per_atom": 0.4, "mean_states_per_eV_per_atom_in_ranges_from_the_fermi_level": {"−1.5 to 0 eV": 0.24, "−0.3 to 0 eV": 0.36, "0 to 0.3 eV": 0.43, "0 to 1.5 eV": 0.57}, "shares_at_the_fermi_level_percent": {"Hf 5d": 78, "As 4p": 10, "Ge 4p": 6, "As 4s": 1, "the rest": 6}, "states_at_the_fermi_level_per_eV_per_atom_of_its_element": {"Hf 5d": 0.62, "Ge 4s": 0.009, "Ge 4p": 0.13, "As 4s": 0.01, "As 4p": 0.11}}, "ground_state": {"method": "r²SCAN", "program": "our DFT code", "energy_above_hull_meV_per_atom": 46, "magnetic_order": "none"}, "notes_on_the_results": {"notes": ["Part of Hf 5d lies far down, among the s bands, which pull its lower mark down to −8.9 eV, so that isn't given as a value.", "Within 1.5 eV of the Fermi level the density of states, per eV and atom and averaged over about 0.1 eV, is highest (0.77) at the upper end of that range. Within 1.5 eV of the Fermi level it is lowest (0.15) at −1.40 eV."]}, "run_times": {"this_property": ["Our DFT code, r²SCAN single point with density of states (6 atoms, 10×10×10 k-mesh, 18×18×18 k-mesh for the density of states): 38 s on 16 vCPUs (AMD EPYC)."]}}